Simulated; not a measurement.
{"molecule": "SnCl2(C2H4)", "what": "The cross section and rate for the ionisation of dichloro(ethylene)tin by electrons, with its polarisability, in the gas", "formula": "C2H4Cl2Sn", "ligands": {"C2H4": "ethylene"}, "about": "Each species is calculated as one molecule in vacuum, in its lowest form found. Molecules are chosen to fill series, and some have never been made.", "series": ["The ions of MCl2(C2H4), in the gas", "The ions of SnCl2L (L neutral), in the gas"], "method": {"structure": "The lowest form found of the neutral, a singlet, from starts that the learned potential OrbMol-v2 proposed. It was relaxed in ωB97X-D3(BJ), in PySCF.", "cross_section": "The binary-encounter-Bethe (BEB) model of Kim and Rudd (Phys. Rev. A 50, 3954), a formula with no fitted constant, on the binding and kinetic energies of Hartree–Fock orbitals from PySCF 2.15.1. Those are in def2-TZVP. The level with the largest share (92%) of the orbital that ωB97X-D3(BJ)'s ion lacks is moved to ωB97M-V's vertical ionisation energy, as is any that lies above that, and the others keep Hartree–Fock's energies, which are often too deep. The rates depend strongly on those levels, so they're rougher than the peak. It's the total over all the ions that a collision gives, but leaves out excitation followed by autoionisation. Orbitals of like energies are listed together. Atoms beyond Ne have that basis uncontracted, and SBKJC core potentials, after Huo and Kim (Chem. Phys. Lett. 319, 576). Ionisation from those cores is left out.", "on_G₀W₀'s_levels": "The same sum, on ωB97X-D3(BJ)'s orbitals in that basis, with their binding energies from PySCF's G₀W₀ (density-fitted, by analytic continuation), and with no level moved. Each estimates a band of the photoelectron spectrum, without spin–orbit coupling, though beyond about 20 eV a real band often breaks up into satellites. Levels that DFT puts deeper than 40 eV only keep DFT's energies, and are marked so. A level's make-up is Löwdin's, in the free atoms' orbitals.", "dipole_and_polarisability": "ωB97M-V without its VV10 term, in PySCF, with all electrons in x2c-TZVPPall and diffuse functions. The polarisability is the electronic part alone, from the dipole in small static fields."}, "checks_against_measurements": ["On 13 measured peak cross sections of main-group molecules (etchants, CO2 and halides of Si, Ga, Ge and Sn), BEB on Hartree–Fock's levels is off by a mean of 1.54 Å² (20.6%), and it misses the limits that were set beforehand (20% in values, 50% in their differences, and 85% of those with the right sign). Its mean signed error is -9.8%, and its largest is 3.71 Å². Its differences between related molecules are 38% off, and 10 of the 11 that are clearly not zero have the right sign. On those 13, BEB on G₀W₀'s levels is off by 22.7%, and misses the limits too. On 7 more (alcohols, oxides of nitrogen and C2H2), which are too few to judge, the two are off by 12.5% and 20.6%, or 16.1% and 19.5% with a rough value for SiMe4.", "The rates, and the cross sections away from the peak, aren't checked.", "On 240 measured photoelectron bands up to 20 eV, of 50 small closed-shell molecules with no metal (matched in order), G₀W₀ is off by a mean of 0.24 eV (1.6%) and at most 1.0 eV, which passes the limit of 3% that was set beforehand. On 58 measured first bands of closed shells, many with heavy atoms, G₀W₀ is off by a mean of 0.15 eV (1.3%) and at most 0.5 eV, which passes the limit of 3% that was set beforehand. Radicals' aren't checked.", "On 16 measured polarisabilities (of hydrides, halides, three metallocenes and OsO4), ωB97M-V is off by a mean of 0.31 Å³ (3.6%), which passes the limit of 6% that was set beforehand, as do its trends. It had no case like this one, so this counts as unchecked."], "vertical_ionisation_energy_eV": {"ωB97M-V": 9.46, "PBE0-D3(BJ)": 9.29, "r²SCAN-D4": 9.21, "B2GP-PLYP-D3(BJ)": 9.47, "CCSD(T)": 9.58}, "Hartree–Fock_orbitals_[binding_eV,kinetic_eV,electrons]": [[9.5, 17.5, 2, "moved to the ionisation energy"], [11.5, 24.4, 4], [12.0, 22.7, 2], [12.6, 20.4, 2], [12.8, 20.7, 2], [13.2, 21.1, 2], [14.9, 28.7, 2], [16.7, 14.1, 2], [17.2, 34.7, 2], [18.7, 25.3, 2], [22.7, 33.9, 2], [28.6, 15.1, 4], [29.5, 38.2, 2], [306.8, 435.9, 4]], "BEB_cross_section_Å²": {"10 eV": 0.111, "12 eV": 0.635, "15 eV": 2.73, "20 eV": 6.42, "30 eV": 11.3, "50 eV": 14.9, "70 eV": 15.3, "100 eV": 14.5, "200 eV": 11.1, "500 eV": 6.28, "1000 eV": 3.75}, "its_peak": {"eV": 66, "Å²": 15.3}, "BEB_rate_coefficient_for_Maxwellian_electrons_m³_per_s": {"kT = 2 eV": {"value": 4.3e-16, "with_the_methods'_highest_and_lowest_ionisation_energies": [4.1e-16, 4.7e-16]}, "kT = 3 eV": {"value": 3.5e-15, "with_the_methods'_highest_and_lowest_ionisation_energies": [3.5e-15, 3.7e-15]}, "kT = 5 eV": {"value": 2.3e-14, "with_the_methods'_highest_and_lowest_ionisation_energies": [2.3e-14, 2.4e-14]}, "kT = 10 eV": {"value": 1.1e-13, "with_the_methods'_highest_and_lowest_ionisation_energies": [1.1e-13, 1.2e-13]}}, "on_G₀W₀'s_levels": {"G₀W₀_levels_[binding_eV,kinetic_eV,electrons,make-up]": [[9.6, 19.1, 2, "41% Cl 3p, 31% Sn 5s"], [11.0, 24.7, 4, "84% Cl 3p"], [11.2, 23.0, 2, "96% Cl 3p"], [11.8, 20.0, 2, "86% Cl 3p"], [12.3, 22.1, 2, "48% C 2p, 40% Cl 3p"], [12.4, 21.1, 2, "85% Cl 3p"], [14.0, 29.0, 2, "50% C 2p, 47% H 1s"], [15.6, 13.9, 2, "47% Sn 5s, 37% Cl 3p"], [15.8, 35.2, 2, "69% C 2p, 25% H 1s"], [17.3, 25.5, 2, "66% C 2p, 27% H 1s"], [20.5, 34.8, 2, "36% H 1s, 34% C 2s"], [23.8, 14.7, 2, "91% Cl 3s"], [24.4, 18.2, 2, "73% Cl 3s"], [25.5, 36.2, 2, "55% C 2s"], [280.7, 435.4, 4, "99% C 1s", "DFT's"]], "BEB_cross_section_Å²": {"10 eV": 0.086, "12 eV": 0.862, "15 eV": 3.4, "20 eV": 7.54, "30 eV": 12.9, "50 eV": 16.6, "70 eV": 17.0, "100 eV": 16.0, "200 eV": 12.1, "500 eV": 6.81, "1000 eV": 4.06}, "its_peak": {"eV": 64, "Å²": 17.0}, "BEB_rate_coefficient_for_Maxwellian_electrons_m³_per_s": {"kT = 2 eV": 5.3e-16, "kT = 3 eV": 4.3e-15, "kT = 5 eV": 2.7e-14, "kT = 10 eV": 1.3e-13}, "agreement": "Its first level, at 9.55 eV, is 1% above ωB97M-V's vertical ionisation energy. Its peak is 11% above that on Hartree–Fock's levels, and its rate at kT = 3 eV is 21% above theirs."}, "in_ωB97M-V": {"dipole_moment_D": 3.95, "mean_polarisability_Å³": 14.6}, "atoms_in_ωB97X-D3(BJ)_Å": "Sn 0.000 0.000 0.000; Cl 1.664 1.690 -0.127; Cl -1.891 1.398 -0.340; C -0.731 0.139 2.842; C -0.052 1.281 2.713; H -1.775 0.072 2.553; H -0.274 -0.749 3.269; H 0.987 1.363 3.011; H -0.515 2.167 2.293", "run_times": ["ωB97X-D3(BJ) relaxations of a neutral species, with its vibrations, and its single points in four functionals and with spin–orbit coupling, and its ions at that structure, its Hartree–Fock orbitals and its dipole in small fields, in PySCF (9 atoms): 613 s on 8 vCPUs (AMD EPYC).", "ωB97X-D3(BJ) single points of a neutral and its cation, with the neutral's Hartree–Fock orbitals and G0W0 levels, in PySCF (9 atoms): 89 s on 4 vCPUs (Intel Xeon)."]}